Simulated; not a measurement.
{"formula": "Li2B6O9F2", "space_group": "Cc", "property": "electronic permittivity and Born charges", "method": {"name": "HSE06 perturbation theory, with the ions held, on the structure from r²SCAN", "program": "dft", "known_error": "In our tests of HSE06 on 19 crystals without moments, the electronic permittivity was typically 2% from the measured one, and at worst 35% too low."}, "notes": ["The indices and the reflectance, at normal incidence, hold well below the gap and above the vibrations, and the polarisability is by Clausius and Mossotti's relation. A single permittivity is a mean over directions, and the single index and the reflectance follow from the mean electronic permittivity. The principal indices are listed lowest first, and the birefringence is their spread.", "Tensors have x along a and y in the plane of a and b, and a Born tensor is that of the atom at its site's listed position, with a row for each direction of the field. An element's sites are numbered in the structure's order.", "The structure's stability wasn't tested in HSE06.", "The remaining notes are on the crystal's structure and ground state.", "The gap in r²SCAN is typically 20 to 30% too narrow, by our tests."], "values": {"electronic_permittivity": 2.22, "refractive_index": 1.49, "principal_refractive_indices": [1.459, 1.492, 1.521], "birefringence": 0.062, "reflectance_below_the_gap": 0.039, "electronic_polarisability_Å3_per_formula_unit": 13.5, "electronic_permittivity_tensor": [[2.14, 0, 0.05], [0, 2.23, 0], [0.05, 0, 2.3]], "born_charges_e": [{"site": "Li1", "mean": 1.11, "tensor": [[1.06, 0.08, -0.02], [0.05, 1.09, 0.06], [-0.02, -0.07, 1.17]]}, {"site": "Li2", "mean": 1.13, "tensor": [[1.13, 0, 0.07], [-0.02, 1.07, 0.09], [0.08, 0.1, 1.19]]}, {"site": "B1", "mean": 2.49, "tensor": [[2.46, 0.51, 0.05], [0.28, 2.71, -0.17], [0.28, 0.38, 2.29]]}, {"site": "B2", "mean": 2.37, "tensor": [[2.09, 0, 0.09], [0.03, 2.19, 0.18], [-0.03, 0.4, 2.81]]}, {"site": "B3", "mean": 2.1, "tensor": [[2.11, -0.86, 0.4], [-0.91, 2.03, 0.34], [0.12, 0.83, 2.17]]}, {"site": "B4", "mean": 2.06, "tensor": [[1.39, 0.98, -0.03], [1.02, 2.48, 0.14], [0.06, 0.16, 2.31]]}, {"site": "B5", "mean": 2.08, "tensor": [[1.97, 0.7, 0.74], [0.69, 1.73, -0.06], [0.62, -0.35, 2.54]]}, {"site": "B6", "mean": 2.16, "tensor": [[1.48, -0.93, -0.15], [-0.91, 2.35, 0.47], [0.06, 0.5, 2.67]]}, {"site": "O1", "mean": -1.44, "tensor": [[-1.71, 0.74, -0.49], [0.72, -1.29, 0.06], [-0.42, -0.06, -1.31]]}, {"site": "O2", "mean": -1.42, "tensor": [[-1.13, -0.85, 0.2], [-0.87, -1.87, 0.31], [0.14, 0.3, -1.27]]}, {"site": "O3", "mean": -1.57, "tensor": [[-1.69, -0.58, -0.8], [-0.58, -1.29, -0.38], [-0.81, -0.36, -1.75]]}, {"site": "O4", "mean": -1.48, "tensor": [[-1.04, -0.46, -0.16], [-0.54, -1.55, -0.47], [-0.19, -0.55, -1.85]]}, {"site": "O5", "mean": -1.53, "tensor": [[-1.3, 0.46, 0.04], [0.45, -1.57, -0.5], [0.15, -0.77, -1.72]]}, {"site": "O6", "mean": -1.5, "tensor": [[-1.26, -0.2, -0.48], [-0.2, -1.08, 0.22], [-0.43, 0.4, -2.15]]}, {"site": "O7", "mean": -1.51, "tensor": [[-1.12, 0.31, 0.11], [0.31, -1.09, -0.09], [0.06, -0.14, -2.34]]}, {"site": "O8", "mean": -1.55, "tensor": [[-1.27, 0.83, 0.05], [0.84, -2.14, -0.06], [-0.05, 0.07, -1.25]]}, {"site": "O9", "mean": -1.57, "tensor": [[-1.33, 0.84, 0.36], [0.79, -1.81, -0.69], [0.4, -0.88, -1.58]]}, {"site": "F1", "mean": -0.95, "tensor": [[-0.76, 0.03, 0.22], [0.06, -0.93, -0.26], [0.23, -0.39, -1.16]]}, {"site": "F2", "mean": -0.96, "tensor": [[-1.07, -0.3, -0.2], [-0.35, -1.03, -0.23], [-0.25, -0.15, -0.78]]}]}, "structure": {"cell": {"a": 4.817, "b": 16.19, "c": 10.027, "beta": 91.91}, "sites": [["Li", "4a", 0, 0.036, 0], ["Li", "4a", 0.0807, 0.2545, 0.17], ["B", "4a", -0.007, 0.0951, 0.707], ["B", "4a", 0.039, 0.3683, 0.6027], ["B", "4a", 0.2295, 0.2573, 0.4608], ["B", "4a", 0.245, 0.4663, 0.765], ["B", "4a", 0.3429, 0.1634, 0.8754], ["B", "4a", 0.4835, 0.148, 0.3419], ["O", "4a", 0.0235, 0.269, 0.3651], ["O", "4a", 0.1549, 0.4178, 0.868], ["O", "4a", 0.1813, 0.153, 0.7664], ["O", "4a", 0.192, 0.4442, 0.6355], ["O", "4a", 0.2514, 0.3057, 0.5701], ["O", "4a", 0.342, 0.1174, 0.9892], ["O", "4a", 0.3822, 0.1636, 0.2157], ["O", "4a", 0.3951, 0.4656, 0.3027], ["O", "4a", 0.4248, 0.1974, 0.4483], ["F", "4a", 0.1241, 0.054, 0.6004], ["F", "4a", 0.2654, 0.3597, 0.1516]], "relaxed_in": "r²SCAN", "starting_structure": "a calculated one from the Materials Project"}, "ground_state": {"method": "r²SCAN", "program": "dft", "energy_above_hull_meV_per_atom": 0, "magnetic_order": "none"}, "run_times": {"this_property": ["HSE06 single point (38 atoms, 6 k-points): 41 s on 16 vCPUs (Intel Xeon).", "HSE06 DFPT permittivity and Born charges with their ground state (38 atoms, 6 k-points, further k-points of its own for the field's response): 2.6 min on 16 vCPUs (Intel Xeon).", "Together these used 53 vCPU-minutes."]}}